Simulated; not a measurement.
{"formula": "CaRuB", "space_group": "P4/nmm", "property": "one free layer's structure and bands, and the energy to peel it off the crystal", "method": {"name": "r²SCAN+rVV10", "program": "dft", "known_error": "In our tests its exfoliation energies lay within the wide scatter of measurements for three crystals and 35% under the one measurement for a fourth, and of gapless layers only graphene has been compared, whose work function it put 0.3 eV too low."}, "notes": ["Those differ slightly, which adds to the error of any difference between the runs, and can by itself fail a check.", "The layer's values leave out spin–orbit coupling.", "The layer was relaxed with about 14 Å of vacuum between its images, keeping its symmetry, and wasn't tested for distortions or unstable vibrations. Its cell is converged to about 0.3% by its stress, with any steps made between relaxations in fixed cells.", "The space group and the ground state are the bulk crystal's, as are the sizes of the errors in the later notes, though their warnings about the method hold for the layer too."], "caution": "Some of these results are doubtful; see the notes after them.", "values": {"exfoliation_energy_meV_per_Å2": 61.7, "exfoliation_energy_meV_per_atom": 163, "layer_band_gap_eV": 0.0, "layer_states_at_fermi_level_per_eV_per_atom": 0.58, "layer_work_function_eV": 3.19, "layer_magnetic_order": "none", "layer_thickness_between_outermost_nuclei_Å": 4.32, "layer_strain_when_freed_percent": 1.0, "layer_spacing_in_the_crystal_Å": 7.96, "shortest_contact_between_layers_Å": 4.41}, "structure": {"free_layer": {"layer_group_in_its_standard_setting": "p4/nmm", "cell": {"a": 4.022, "b": 4.022, "gamma": 90.0}, "columns": ["element", "x", "y", "height_Å"], "atoms": [["Ca", 0.5, 0.5, -2.158], ["Ca", 0.0, 0.0, 2.158], ["Ru", 0.0, 0.5, 0.0], ["Ru", 0.5, 0.0, 0.0], ["B", 0.0, 0.0, -0.634], ["B", 0.5, 0.5, 0.634]], "relaxed_in": "r²SCAN+rVV10"}, "bulk_crystal": {"origin_choice": 2, "cell": {"a": 3.982, "c": 7.963}, "sites": [["Ca", "2c", 0.25, 0.25, 0.287], ["Ru", "2a", 0.75, 0.25, 0], ["B", "2c", 0.25, 0.25, 0.9193]], "relaxed_in": "r²SCAN+rVV10", "starting_structure": "a calculated one from the Alexandria database"}}, "ground_state": {"method": "r²SCAN+rVV10", "program": "dft", "energy_above_hull_meV_per_atom": 0, "magnetic_order": "none"}, "notes_on_the_results": {"notes": ["The shortest contact between the crystal's layers is Ca–Ca, which may be partly a chemical bond, unlike those in the van der Waals crystals of our tests."]}, "run_times": {"this_property": ["r²SCAN+rVV10 single point (6 atoms, 1,764 k-points): 17 s on 4 vCPUs (AMD EPYC).", "r²SCAN+rVV10 single point (6 atoms, 1,764 k-points): 15 s on 16 vCPUs (AMD EPYC).", "r²SCAN+rVV10 single point, 4 runs (6 atoms, 196 k-points, cell with vacuum): from 17 s to 77 s (spin-polarised) on 4 vCPUs (AMD EPYC), summing to 3.1 min.", "r²SCAN+rVV10 relaxation in a fixed cell, 3 runs (6 atoms, 196 k-points, cell with vacuum, 4 steps): 17 to 23 s each on 16 vCPUs (AMD EPYC), summing to 63 s.", "r²SCAN+rVV10 single point with band energies (6 atoms, 196 k-points, bands at 96 k-points, cell with vacuum): 10 s on 16 vCPUs (AMD EPYC).", "Together these used 37 vCPU-minutes."]}}